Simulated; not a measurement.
{"formula": "GdNbO4", "space_group": "P2/c", "property": "Bader charges", "method": {"name": "r²SCAN, with Bader's analysis of the density", "program": "our DFT code", "known_error": "In our tests on over 100 crystals, our DFT code's and VASP's mean charges of an element differed by 0.01 e in the median, and by about 0.3 e at most, in perchlorates, where our DFT code's match a calculation with all the electrons."}, "notes": ["Sites are numbered by element in the order of the structure's list, and are given only where an element's atoms differ by 0.05 e or more.", "A Bader charge is not an oxidation state: in a salt it's usually smaller, and in an alloy it also counts how the atoms share the space.", "Our own script averages the atoms' charges, and gives any maximum of the density on a bond between two like atoms of a non-metal or metalloid to those atoms.", "The remaining notes are on the crystal's structure and ground state.", "In a wide-gap oxide of Ti, V, Nb, Ta, Mo or W, the gap in r²SCAN is typically 0 to 15% below the measured edge of absorption, by our tests.", "r²SCAN can choose the wrong magnetic order, or give one to a crystal that really has none."], "structure": {"cell": {"a": 5.154, "b": 5.495, "c": 5.363, "beta": 95.86}, "sites": [["Gd", "2e", 0, 0.2404, 0.25], ["Nb", "2f", 0.5, 0.6999, 0.25], ["O", "4g", 0.2555, 0.0836, 0.5995], ["O", "4g", 0.2668, 0.4397, 0.9811]], "relaxed_in": "r²SCAN", "starting_structure": "a calculated one from the Alexandria database"}, "values": {"mean_charges_e": {"Gd": 2.23, "Nb": 2.82, "O": -1.26}, "charges_of_unlike_sites_e": {"O1": -1.22, "O2": -1.3}, "mean_basin_volumes_Å3": {"Gd": 13.8, "Nb": 9.4, "O": 13.1}}, "ground_state": {"method": "r²SCAN", "program": "our DFT code", "energy_above_hull_meV_per_atom": 0, "magnetic_order": "antiferromagnetic"}, "run_times": {"this_property": ["Our DFT code, r²SCAN single point with Bader charges (12 atoms, 280 k-points, spin-polarised): 29 s on 16 vCPUs (AMD EPYC)."]}}